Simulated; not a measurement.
{"formula": "CsSrSbBr6", "space_group": "P312", "property": "spin–orbit splittings at the band edges", "method": {"name": "r²SCAN with spin–orbit coupling", "program": "dft", "known_error": "In our tests on 11 semiconductors with no atom heavier than tellurium, r²SCAN's split-off energies were typically 5% under the measured ones (in Carrier and Wei, arXiv:cond-mat/0403409), while its gaps are usually too narrow, and its spin splittings have had only one test against measurement (Sakano et al., arXiv:1205.3005)."}, "notes": ["The bands, and so the gap, were made self-consistent with spin–orbit coupling, with no atom moved.", "Coordinates of k are in the reciprocal axes of the conventional cell.", "The remaining notes are on the crystal's structure and ground state.", "The gap of a halide in r²SCAN+rVV10 is typically 25 to 35% too narrow, by our tests.", "With spin–orbit coupling a gap in r²SCAN+rVV10 is usually too narrow, so it needn't be nearer the real one than the gap without."], "structure": {"cell": {"a": 7.656, "c": 7.44}, "sites": [["Cs", "1a", 0, 0, 0], ["Sr", "1d", "1/3", "2/3", 0.5], ["Sb", "1f", "2/3", "1/3", 0.5], ["Br", "6l", 0.3898, 0.0215, 0.7253]], "relaxed_in": "r²SCAN+rVV10", "starting_structure": "a guess, made by putting other elements into a known structure and scaling its cell"}, "values": {"r²SCAN_gap_without_the_coupling_eV": 3.31, "r²SCAN_gap_with_the_coupling_eV": 3.03, "valence_top_at": "near k = (0.67, −0.33, 0.42)", "conduction_bottom_at": "near k = (0.33, 0.33, 0.25)", "valence_spin_splitting_meV": 51, "conduction_spin_splitting_meV": 320}, "ground_state": {"method": "r²SCAN+rVV10", "program": "dft", "energy_above_hull_meV_per_atom": 75, "magnetic_order": "none"}, "notes_on_the_results": {"notes": ["Without the coupling, neither edge is a threefold level that lies clear of the other bands, so no split-off energy is given.", "Spins at the valence edge: the band's two branches lie 51 meV apart, with their spins along [0 0 1]. The edge is a valley away from the k-points at which time reversal makes them meet, so it has no linear coefficient. Of such points the band comes nearest to the edge at L, 38 meV lower, near which its branches part by 2αk, with α of 0.16 eV Å roughly along [0 2 1], 0.08 along [2 1 0], and under 0.05 at right angles to both.", "Spins at the conduction edge: the band's two branches lie 322 meV apart, with their spins along [0 0 1]. The edge is a valley away from the k-points at which time reversal makes them meet, so it has no linear coefficient. Of such points the band comes nearest to the edge at A, 197 meV higher, near which its branches part by 2αk, with α of 0.29 eV Å along [0 0 1] and 0.21 across it."]}, "run_times": {"this_property": ["r²SCAN single point, 2 runs (9 atoms): 9 s (3×3×3 k-mesh) and 15 s (5×5×5 k-mesh) on 4 vCPUs (Intel Xeon).", "r²SCAN single point with band energies, 2 runs (9 atoms, 3×3×3 k-mesh): 14 s (bands at 8 k-points) and 33 s (bands at 40 k-points) on 4 vCPUs (Intel Xeon).", "r²SCAN+SOC single point with band energies (9 atoms, 3×3×3 k-mesh, with a search for the band edges over many further k-points): 69 s on 16 vCPUs (Intel Xeon).", "Together these used 23 vCPU-minutes."]}}